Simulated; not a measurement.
{"formula": "LaY2ScSe6", "space_group": "R3", "property": "piezoelectric response", "method": {"name": "r²SCAN+rVV10, from the Berry phases and stresses of strained cells, the Born charges and the vibrations at Γ, at 0 K, with the response to a field in r²SCAN", "program": "dft", "known_error": "In our tests of r²SCAN on three crystals like wurtzite, d₃₃ was 2 to 20% from the measured one, and a soft crystal's coefficients, or those whose electrons' and atoms' parts largely cancel, can be much further off."}, "notes": ["The coefficients are the independent ones of one domain, in Voigt's notation, with x along a and y in the plane of a and b. e is for a held strain, and d for a free crystal. Both change sign in the inverted crystal.", "The remaining notes are on the crystal's structure and ground state.", "The gap in r²SCAN+rVV10 is typically 20 to 30% too narrow, by our tests."], "caution": "Some of these results are doubtful; see the notes after them.", "values": {"largest_longitudinal_e_C_per_m2": 0.21, "largest_longitudinal_d_pC_per_N": 4.8, "largest_shear_d_pC_per_N": 9.5, "size_of_hydrostatic_d_pC_per_N": 2.3, "largest_longitudinal_g_mV_m_per_N": 30.7, "largest_thickness_coupling_k2_percent": 0.4, "largest_shear_thickness_coupling_k2_percent": 0.9, "largest_clamped_film_e31f_C_per_m2": 0.26, "largest_harvesting_figure_GPa": 0.44, "e_C_per_m2": {"e11": -0.15, "e14": 0.01, "e15": 0.03, "e22": -0.03, "e31": 0.09, "e33": 0.21}, "d_pC_per_N": {"d11": -4.5, "d14": -0.5, "d15": 2.5, "d22": -0.9, "d31": -0.4, "d33": 3.1}, "elastic_constants_GPa": {"C11": 92.5, "C12": 56.5, "C13": 46.9, "C33": 80.8, "C44": 26.0, "C14": -3.3, "C15": 3.2}}, "structure": {"cell": {"a": 7.167, "c": 19.195}, "sites": [["La", "3a", 0, 0, 0], ["Y", "3a", 0, 0, 0.2009], ["Y", "3a", 0, 0, 0.7089], ["Sc", "3a", 0, 0, 0.5116], ["Se", "9b", 0.0081, 0.3584, 0.7744], ["Se", "9b", 0.055, 0.6898, 0.2715]], "relaxed_in": "r²SCAN+rVV10", "starting_structure": "a calculated one from the Alexandria database"}, "ground_state": {"method": "r²SCAN+rVV10", "program": "dft", "energy_above_hull_meV_per_atom": 90, "magnetic_order": "none"}, "notes_on_the_results": {"notes": ["The longitudinal e is largest in size along c, at +0.21 C/m². Of that, −0.01 comes from the electrons with the atoms held, and +0.22 from the atoms' shifts, to which the vibration at 58 cm⁻¹ (58% Se, 25% La and 14% Y, by kinetic energy) gives +0.18.", "A plate's most nearly longitudinal thickness vibration has a coupling k² of up to 0.4%, with the plate's normal along c. Along it, the static permittivity with the cell held is 17.4, and the stiffness against stretching is 81 GPa. A shear thickness vibration's k² is up to 0.9%, with the normal along (x, y, z) = (0.05, 1.00, 0.04). Its motion is along (x, y, z) = (0.93, −0.07, 0.37), with an e of 0.15 C/m² in size and a stiffness at zero field of 16.4 GPa. The static permittivity along that normal is 17.4.", "In a film that its substrate holds in the plane, the transverse coefficient e₃₁,f, which is the charge on its faces for a stretch in the plane, is up to 0.26 C/m² in size, with the film's normal along (x, y, z) = (−0.44, 0.89, 0.10). With that normal, e₃₁,f is +0.26 C/m² for a stretch along (x, y, z) = (0.89, 0.45, −0.04), against +0.09 for one across that. Of the +0.26, +0.05 comes from the electrons with the atoms held, and +0.21 from the atoms' shifts, to which the vibration at 163 cm⁻¹ (65% Se, 20% La and 15% Y, by kinetic energy) gives +0.25. The harvesting figure e₃₁,f²/ε is up to 0.44 GPa, with the normal along (x, y, z) = (−0.44, 0.89, 0.09), where the film's relative permittivity is 17.4.", "In size, the largest longitudinal d is 4.8 pC/N, along (x, y, z) = (0.55, 0.82, 0.16). The largest voltage coefficient g of a plate with electrodes on its faces, which is d over the free crystal's permittivity, both along its normal, is 30.7 mV m/N, along (x, y, z) = (0.55, 0.82, 0.16). The largest shear coefficient of any cut is 9.5 pC/N in size, with the field along (x, y, z) = (0.07, 1.00, 0.00), and the shear in a plane that contains the field. The hydrostatic coefficient, which is the polarisation that an equal pressure on all sides gives, is 2.3 pC/N in size. For a field along the polar axis, in whichever sense gives the larger result, the least of the three principal strain coefficients is −0.4 pC/N. That is no further from zero than its error of 0.8 pC/N, so its sign isn't settled."]}, "run_times": {"this_property": ["r²SCAN+rVV10 finite-difference Γ-point phonons with their ground state (10 atoms, 4×4×4 k-mesh): 2.6 min on 16 vCPUs (Intel Xeon).", "r²SCAN DFPT permittivity and Born charges with their ground state (10 atoms, 4×4×4 k-mesh, further k-points of its own for the field's response): 13 s on 16 vCPUs (AMD EPYC).", "r²SCAN+rVV10 single point with Berry-phase polarisation, 5 runs (10 atoms, 4×4×4 k-mesh): 26 to 50 s each on 4 vCPUs (Intel Xeon), summing to 3.7 min.", "Together these used 60 vCPU-minutes."]}}